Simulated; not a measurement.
{"series": "A film of tetragonal (P4mm) PbZr₀.₅Ti₀.₅O₃ (001), 17 cation planes thick, ending in (Zr,Ti)O₂, at the polar bulk's lattice, between two like electrodes", "what_changes": "both electrodes", "about": "These values are gathered from the members' own records, and the series may have further members that aren't given here. A pair of members is compared in the methods that have both. The methods disagree on it if two put it in opposite orders, each by more than any stated margin, and it's otherwise too close to tell if one is within that margin. Signs are counted likewise. A percentage is null where the mean size is within the margin. Agreement between methods doesn't show that they're right.", "quantities": [{"quantity": "the electron barrier at the top electrode, with the polarisation pointing towards it, with HSE06's band edges, in eV", "methods_and_checks": ["Each is a shorted, periodic stack at 0 K, relaxed in r²SCAN+rVV10 in VASP from one domain, with interfaces that the learned potential PET-MAD proposed. The other methods are single points on that structure. The electrodes are strained onto the film, by amounts and in cells that can differ between members. An alloy is one ordered arrangement. A stack with an electrode of pure Fe, Co or Ni has collinear spin, and any other has no spin, even if it's magnetic. A barrier is the distance from the Fermi level to the film's band edge, extrapolated to its outermost cations along the straight line of the electrostatic potential at its middle's atoms, whose slope is the field. In a polar (001) fluorite that line is fitted with a tail from each face, which falls to 31% a plane, so its field is the one that the middle would have without the faces' distortions. The values with HSE06's edges are r²SCAN+rVV10's, moved by HSE06's shift of the edge in the film's bulk, so for one bulk their changes are r²SCAN+rVV10's own. These ideal interfaces miss our marks against measured ones, which are rough, oxidised and full of defects. Our 52 barriers with HSE06's edges are a mean of 0.6 eV (28%) off, counting three that we couldn't calculate as wholly wrong, and their changes between electrodes 0.47 eV (94%), with 71% of signs right. In GaN the Fermi level always came out too near the valence band, by up to 1.2 eV. In our own tests, HSE06 in the whole stack differed from its edges alone by a mean of 0.15 eV, and by up to 0.7 (25%). An electrode twice as thick moved two stacks' barriers by up to 0.07 eV (3%), and Quantum ESPRESSO matched VASP's PBEsol barriers to a mean of 0.01 eV (under 1%). Faces of nearly the same energy can have very different barriers, and the search can miss a lower one. Between HfO₂, Hf₀.₅Zr₀.₅O₂ and ZrO₂ on one electrode, beyond the usual shift between those films, 30% of the barriers differed by over 0.25 eV (14% of their mean), and the worst by 2.5 eV, which can reverse the change on switching. So such a difference may come from the face that was found, and not from the film or electrode."]}, {"quantity": "the electron barrier at the top electrode, with the polarisation pointing towards it, in eV", "methods_and_checks": ["Each is a shorted, periodic stack at 0 K, relaxed in r²SCAN+rVV10 in VASP from one domain, with interfaces that the learned potential PET-MAD proposed. The other methods are single points on that structure. The electrodes are strained onto the film, by amounts and in cells that can differ between members. An alloy is one ordered arrangement. A stack with an electrode of pure Fe, Co or Ni has collinear spin, and any other has no spin, even if it's magnetic. A barrier is the distance from the Fermi level to the film's band edge, extrapolated to its outermost cations along the straight line of the electrostatic potential at its middle's atoms, whose slope is the field. In a polar (001) fluorite that line is fitted with a tail from each face, which falls to 31% a plane, so its field is the one that the middle would have without the faces' distortions. These ideal interfaces miss our marks against measured ones, which are rough, oxidised and full of defects. Our 52 barriers with HSE06's edges are a mean of 0.6 eV (28%) off, counting three that we couldn't calculate as wholly wrong, and their changes between electrodes 0.47 eV (94%), with 71% of signs right. In GaN the Fermi level always came out too near the valence band, by up to 1.2 eV. In our own tests, HSE06 in the whole stack differed from its edges alone by a mean of 0.15 eV, and by up to 0.7 (25%). An electrode twice as thick moved two stacks' barriers by up to 0.07 eV (3%), and Quantum ESPRESSO matched VASP's PBEsol barriers to a mean of 0.01 eV (under 1%). Faces of nearly the same energy can have very different barriers, and the search can miss a lower one. Between HfO₂, Hf₀.₅Zr₀.₅O₂ and ZrO₂ on one electrode, beyond the usual shift between those films, 30% of the barriers differed by over 0.25 eV (14% of their mean), and the worst by 2.5 eV, which can reverse the change on switching. So such a difference may come from the face that was found, and not from the film or electrode."]}, {"quantity": "the electron barrier at the top electrode, with the polarisation pointing away from it, with HSE06's band edges, in eV", "methods_and_checks": ["Each is a shorted, periodic stack at 0 K, relaxed in r²SCAN+rVV10 in VASP from one domain, with interfaces that the learned potential PET-MAD proposed. The other methods are single points on that structure. The electrodes are strained onto the film, by amounts and in cells that can differ between members. An alloy is one ordered arrangement. A stack with an electrode of pure Fe, Co or Ni has collinear spin, and any other has no spin, even if it's magnetic. A barrier is the distance from the Fermi level to the film's band edge, extrapolated to its outermost cations along the straight line of the electrostatic potential at its middle's atoms, whose slope is the field. In a polar (001) fluorite that line is fitted with a tail from each face, which falls to 31% a plane, so its field is the one that the middle would have without the faces' distortions. The values with HSE06's edges are r²SCAN+rVV10's, moved by HSE06's shift of the edge in the film's bulk, so for one bulk their changes are r²SCAN+rVV10's own. These ideal interfaces miss our marks against measured ones, which are rough, oxidised and full of defects. Our 52 barriers with HSE06's edges are a mean of 0.6 eV (28%) off, counting three that we couldn't calculate as wholly wrong, and their changes between electrodes 0.47 eV (94%), with 71% of signs right. In GaN the Fermi level always came out too near the valence band, by up to 1.2 eV. In our own tests, HSE06 in the whole stack differed from its edges alone by a mean of 0.15 eV, and by up to 0.7 (25%). An electrode twice as thick moved two stacks' barriers by up to 0.07 eV (3%), and Quantum ESPRESSO matched VASP's PBEsol barriers to a mean of 0.01 eV (under 1%). Faces of nearly the same energy can have very different barriers, and the search can miss a lower one. Between HfO₂, Hf₀.₅Zr₀.₅O₂ and ZrO₂ on one electrode, beyond the usual shift between those films, 30% of the barriers differed by over 0.25 eV (14% of their mean), and the worst by 2.5 eV, which can reverse the change on switching. So such a difference may come from the face that was found, and not from the film or electrode."]}, {"quantity": "the electron barrier at the top electrode, with the polarisation pointing away from it, in eV", "methods_and_checks": ["Each is a shorted, periodic stack at 0 K, relaxed in r²SCAN+rVV10 in VASP from one domain, with interfaces that the learned potential PET-MAD proposed. The other methods are single points on that structure. The electrodes are strained onto the film, by amounts and in cells that can differ between members. An alloy is one ordered arrangement. A stack with an electrode of pure Fe, Co or Ni has collinear spin, and any other has no spin, even if it's magnetic. A barrier is the distance from the Fermi level to the film's band edge, extrapolated to its outermost cations along the straight line of the electrostatic potential at its middle's atoms, whose slope is the field. In a polar (001) fluorite that line is fitted with a tail from each face, which falls to 31% a plane, so its field is the one that the middle would have without the faces' distortions. These ideal interfaces miss our marks against measured ones, which are rough, oxidised and full of defects. Our 52 barriers with HSE06's edges are a mean of 0.6 eV (28%) off, counting three that we couldn't calculate as wholly wrong, and their changes between electrodes 0.47 eV (94%), with 71% of signs right. In GaN the Fermi level always came out too near the valence band, by up to 1.2 eV. In our own tests, HSE06 in the whole stack differed from its edges alone by a mean of 0.15 eV, and by up to 0.7 (25%). An electrode twice as thick moved two stacks' barriers by up to 0.07 eV (3%), and Quantum ESPRESSO matched VASP's PBEsol barriers to a mean of 0.01 eV (under 1%). Faces of nearly the same energy can have very different barriers, and the search can miss a lower one. Between HfO₂, Hf₀.₅Zr₀.₅O₂ and ZrO₂ on one electrode, beyond the usual shift between those films, 30% of the barriers differed by over 0.25 eV (14% of their mean), and the worst by 2.5 eV, which can reverse the change on switching. So such a difference may come from the face that was found, and not from the film or electrode."]}, {"quantity": "the upward polarisation in the film's middle, as a share of the bulk's at the same strain, after relaxing from the upward state", "methods_and_checks": ["Each is a shorted, periodic stack at 0 K, relaxed in r²SCAN+rVV10 in VASP from one domain, with interfaces that the learned potential PET-MAD proposed. The other methods are single points on that structure. The electrodes are strained onto the film, by amounts and in cells that can differ between members. An alloy is one ordered arrangement. A stack with an electrode of pure Fe, Co or Ni has collinear spin, and any other has no spin, even if it's magnetic. The barriers' changes on switching also miss our mark. Eight are a mean of 0.7 eV (130%) from measured ones, which is worse than guessing no change. SrRuO₃'s screening length on BaTiO₃ is 2.1 and 3.4 times two measured ones. An electrode twice as thick moved two stacks' changes by 0.05 eV (14 and 10%). Faces of nearly the same energy can have very different barriers, and the search can miss a lower one. Between HfO₂, Hf₀.₅Zr₀.₅O₂ and ZrO₂ on one electrode, beyond the usual shift between those films, 30% of the barriers differed by over 0.25 eV (14% of their mean), and the worst by 2.5 eV, which can reverse the change on switching. So such a difference may come from the face that was found, and not from the film or electrode."], "members": [{"member": "Ag(001)", "note": "Its cell has 32 Å², with an electrode strained by up to 2%. It has doubts on the k-mesh and carriers that may spill into the film in r²SCAN+rVV10.", "r²SCAN+rVV10": 0.86}, {"member": "Al(001)", "note": "Its cell has 32 Å², with an electrode strained by up to 0%. It has doubts on the k-mesh. ", "r²SCAN+rVV10": 1.07}, {"member": "Au(001)", "note": "Its cell has 32 Å², with an electrode strained by up to 3%. It has doubts on the k-mesh."}, {"member": "Co-ended CoAl(001)", "note": "Its cell has 32 Å², with an electrode strained by up to 0%. It has doubts on spin and carriers that may spill into the film in r²SCAN+rVV10.", "r²SCAN+rVV10": 0.9}, {"member": "Cr(001)", "note": "Its cell has 32 Å², with an electrode strained by up to 0%. It has doubts on the k-mesh and spin. ", "r²SCAN+rVV10": 0.95}, {"member": "Cu(001)", "note": "Its cell has 32 Å², with an electrode strained by up to 0%. It has no rotation axis, so its faces can slide as they relax. It has doubts on a band edge that may pin a lower method."}, {"member": "Ir(001)", "note": "Its cell has 32 Å², with an electrode strained by up to 4%. It has doubts on the k-mesh. ", "r²SCAN+rVV10": 0.9}, {"member": "Ir-ended IrAl(001)", "note": "Its cell has 32 Å², with an electrode strained by up to 6%. It has doubts on the k-mesh. ", "r²SCAN+rVV10": 0.88}, {"member": "LaO-ended LaNiO₃(001)", "note": "Its cell has 32 Å², with an electrode strained by up to 5%. It has doubts on the k-mesh and spin. "}, {"member": "Ni(001)", "note": "Its cell has 32 Å², with an electrode strained by up to 3%. It has no rotation axis, so its faces can slide as they relax. It has doubts on the k-mesh. "}, {"member": "Ni-ended NiAl(001)", "note": "Its cell has 32 Å², with an electrode strained by up to 1%. It has doubts on the k-mesh. ", "r²SCAN+rVV10": 0.87}, {"member": "Pd(001)", "note": "Its cell has 32 Å², with an electrode strained by up to 2%. It has doubts on spin.", "r²SCAN+rVV10": 0.91}, {"member": "Pt(001)", "note": "Its cell has 32 Å², with an electrode strained by up to 1%. It has doubts on the k-mesh.", "r²SCAN+rVV10": 0.97}, {"member": "Rh(001)", "note": "Its cell has 32 Å², with an electrode strained by up to 6%. It has no rotation axis, so its faces can slide as they relax. It has doubts on a band edge that may pin a lower method."}, {"member": "Rh-ended RhAl(001)", "note": "Its cell has 32 Å², with an electrode strained by up to 5%. It has doubts on the k-mesh. ", "r²SCAN+rVV10": 0.88}, {"member": "SrO-ended SrIrO₃(001)", "note": "Its cell has 32 Å², with an electrode strained by up to 1%. It has doubts on spin and carriers that may spill into the film in r²SCAN+rVV10.", "r²SCAN+rVV10": 0.79}, {"member": "SrO-ended SrMoO₃(001)", "note": "Its cell has 32 Å², with an electrode strained by up to 0%. It has doubts on the k-mesh. "}, {"member": "SrO-ended SrNbO₃(001)", "note": "Its cell has 32 Å², with an electrode strained by up to 1%. It has doubts on the k-mesh and spin. ", "r²SCAN+rVV10": 0.91}, {"member": "SrO-ended SrRuO₃(001)", "note": "Its cell has 32 Å², with an electrode strained by up to 2%. It has doubts on spin and carriers that may spill into the film in r²SCAN+rVV10.", "r²SCAN+rVV10": 0.8}, {"member": "SrO-ended SrVO₃(001)", "note": "Its cell has 32 Å², with an electrode strained by up to 4%. It has doubts on the k-mesh and spin. ", "r²SCAN+rVV10": 0.81}, {"member": "TiC(001)", "note": "Its cell has 32 Å², with an electrode strained by up to 8%. It has doubts on the k-mesh. ", "r²SCAN+rVV10": 0.9}, {"member": "TiN(001)", "note": "Its cell has 32 Å², with an electrode strained by up to 6%. It has doubts on the k-mesh and spin. ", "r²SCAN+rVV10": 0.94}, {"member": "V(001)", "note": "Its cell has 32 Å², with an electrode strained by up to 5%. It has no rotation axis, so its faces can slide as they relax. It has doubts on the k-mesh and a barrier that electrons in the film probably pin. ", "r²SCAN+rVV10": 0.98}, {"member": "VN(001)", "note": "Its cell has 32 Å², with an electrode strained by up to 3%. It has doubts on the k-mesh and spin. ", "r²SCAN+rVV10": 0.93}]}, {"quantity": "the top electrode's electron barrier with the polarisation pointing away from it, less that with it pointing towards it, in eV", "methods_and_checks": ["Each is a shorted, periodic stack at 0 K, relaxed in r²SCAN+rVV10 in VASP from one domain, with interfaces that the learned potential PET-MAD proposed. The other methods are single points on that structure. The electrodes are strained onto the film, by amounts and in cells that can differ between members. An alloy is one ordered arrangement. A stack with an electrode of pure Fe, Co or Ni has collinear spin, and any other has no spin, even if it's magnetic. A barrier is the distance from the Fermi level to the film's band edge, extrapolated to its outermost cations along the straight line of the electrostatic potential at its middle's atoms, whose slope is the field. In a polar (001) fluorite that line is fitted with a tail from each face, which falls to 31% a plane, so its field is the one that the middle would have without the faces' distortions. A cubic electrode on a perovskite starts from one registry in both polarities, and otherwise each polarity has its own lowest interfaces. A change in their bonding can outweigh the imperfect screening, and reverse the sign. The barriers' changes on switching also miss our mark. Eight are a mean of 0.7 eV (130%) from measured ones, which is worse than guessing no change. SrRuO₃'s screening length on BaTiO₃ is 2.1 and 3.4 times two measured ones. An electrode twice as thick moved two stacks' changes by 0.05 eV (14 and 10%). Faces of nearly the same energy can have very different barriers, and the search can miss a lower one. Between HfO₂, Hf₀.₅Zr₀.₅O₂ and ZrO₂ on one electrode, beyond the usual shift between those films, 30% of the barriers differed by over 0.25 eV (14% of their mean), and the worst by 2.5 eV, which can reverse the change on switching. So such a difference may come from the face that was found, and not from the film or electrode."]}, {"quantity": "the top electrode's effective screening length, in Å", "methods_and_checks": ["Each is a shorted, periodic stack at 0 K, relaxed in r²SCAN+rVV10 in VASP from one domain, with interfaces that the learned potential PET-MAD proposed. The other methods are single points on that structure. The electrodes are strained onto the film, by amounts and in cells that can differ between members. An alloy is one ordered arrangement. A stack with an electrode of pure Fe, Co or Ni has collinear spin, and any other has no spin, even if it's magnetic. A barrier is the distance from the Fermi level to the film's band edge, extrapolated to its outermost cations along the straight line of the electrostatic potential at its middle's atoms, whose slope is the field. In a polar (001) fluorite that line is fitted with a tail from each face, which falls to 31% a plane, so its field is the one that the middle would have without the faces' distortions. The effective screening length is ε₀ times the barrier's change on switching, over the displacement field's. A cubic electrode on a perovskite starts from one registry in both polarities, and otherwise each polarity has its own lowest interfaces. A change in their bonding can outweigh the imperfect screening, and reverse the sign. The barriers' changes on switching also miss our mark. Eight are a mean of 0.7 eV (130%) from measured ones, which is worse than guessing no change. SrRuO₃'s screening length on BaTiO₃ is 2.1 and 3.4 times two measured ones. An electrode twice as thick moved two stacks' changes by 0.05 eV (14 and 10%). Faces of nearly the same energy can have very different barriers, and the search can miss a lower one. Between HfO₂, Hf₀.₅Zr₀.₅O₂ and ZrO₂ on one electrode, beyond the usual shift between those films, 30% of the barriers differed by over 0.25 eV (14% of their mean), and the worst by 2.5 eV, which can reverse the change on switching. So such a difference may come from the face that was found, and not from the film or electrode."]}, {"quantity": "the field along the polarisation, in MV/cm", "methods_and_checks": ["Each is a shorted, periodic stack at 0 K, relaxed in r²SCAN+rVV10 in VASP from one domain, with interfaces that the learned potential PET-MAD proposed. The other methods are single points on that structure. The electrodes are strained onto the film, by amounts and in cells that can differ between members. An alloy is one ordered arrangement. A stack with an electrode of pure Fe, Co or Ni has collinear spin, and any other has no spin, even if it's magnetic. A barrier is the distance from the Fermi level to the film's band edge, extrapolated to its outermost cations along the straight line of the electrostatic potential at its middle's atoms, whose slope is the field. In a polar (001) fluorite that line is fitted with a tail from each face, which falls to 31% a plane, so its field is the one that the middle would have without the faces' distortions. A cubic electrode on a perovskite starts from one registry in both polarities, and otherwise each polarity has its own lowest interfaces. A change in their bonding can outweigh the imperfect screening, and reverse the sign. The barriers' changes on switching also miss our mark. Eight are a mean of 0.7 eV (130%) from measured ones, which is worse than guessing no change. SrRuO₃'s screening length on BaTiO₃ is 2.1 and 3.4 times two measured ones. An electrode twice as thick moved two stacks' changes by 0.05 eV (14 and 10%). Faces of nearly the same energy can have very different barriers, and the search can miss a lower one. Between HfO₂, Hf₀.₅Zr₀.₅O₂ and ZrO₂ on one electrode, beyond the usual shift between those films, 30% of the barriers differed by over 0.25 eV (14% of their mean), and the worst by 2.5 eV, which can reverse the change on switching. So such a difference may come from the face that was found, and not from the film or electrode."]}]}